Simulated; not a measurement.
{"formula": "Pd2Zn3Al", "space_group": "C2/c", "property": "relaxed structure and formation energy", "method": {"name": "r²SCAN", "program": "dft", "known_error": "On alloys and other crystals with few anions or none in our tests, it missed measured formation enthalpies by 0.05 eV per atom and volumes by 1.5% on average. Its competing phases and elements may have used any of our builds. Put on one zero, their energies agreed within 0.13 meV per atom in nine of ten, but about one magnetic run in fifty ended in another state."}, "notes": ["The hull is built from a list of measured and predicted phases of these elements, in the same method. Most of those were relaxed by a learned potential and then loosely by DFT, which in a few left the potential's cell as it was.", "In our tests the cohesive energies of 22 transition metals missed by 0.4 eV per atom on average, and a compound carries its elements' errors in proportion.", "The states at the Fermi level are averaged over about 0.1 eV.", "A label such as Zn1 counts that element's sites, in the structure's order.", "The formation energy is relative to fcc Pd (ferromagnetic in r²SCAN, unlike the real metal; the moments lower that metal by about 10 meV per Pd atom), hcp Zn and fcc Al.", "Our list of phases has no other structure of this formula, so none was compared."], "structure": {"cell": {"a": 5.27, "b": 8.086, "c": 8.278, "beta": 107.46}, "sites": [["Pd", "8f", 0.1738, 0.1248, 0.1004], ["Zn", "4e", 0, 0.3757, 0.25], ["Zn", "8f", 0.161, 0.3756, 0.5724], ["Al", "4e", 0, 0.8746, 0.25]], "relaxed_in": "r²SCAN", "before_relaxation": {"source": "a calculated one from the Alexandria database", "space_group": "C2/c", "cell": {"a": 5.315, "b": 8.172, "c": 8.375, "beta": 106.77}, "sites": [["Pd", "8f", 0.1728, 0.1246, 0.1008], ["Zn", "4e", 0, 0.3762, 0.25], ["Zn", "8f", 0.1601, 0.3755, 0.5723], ["Al", "4e", 0, 0.8747, 0.25]]}}, "values": {"formation_energy_eV_per_atom": -0.501, "energy_above_hull_meV_per_atom": 58, "cohesive_energy_eV_per_atom": 3.2, "band_gap_eV": 0.0, "states_at_fermi_level_per_eV_per_atom": 0.23, "unenhanced_sommerfeld_coefficient_mJ_per_K2_per_mol_of_atoms": 0.54, "density_g_per_cm3": 8.61, "volume_Å3_per_atom": 14.02, "magnetic_order": "none", "dimensions_of_bonding": 3, "is_polar": false, "nearest_neighbours_Å": {"Zn–Zn": 2.55, "Pd–Zn": 2.58, "Zn–Al": 2.63}, "neighbours": {"Pd": "7 Zn at 2.58 to 2.78 Å, 3 Al (1 at 2.67, 1 at 2.70 and 1 at 2.77 Å) and 2 Pd at 2.88 and 2.89 Å [cuboctahedron]", "Zn1": "6 Zn (2 at 2.55, 2 at 2.77 and 2 at 2.81 Å), 2 Al at 2.63 Å and 4 Pd (2 at 2.68 and 2 at 2.70 Å) [cuboctahedron]", "Zn2": "5 Zn at 2.55 to 2.81 Å, 5 Pd at 2.58 to 2.78 Å and 2 Al at 2.78 and 2.80 Å [cuboctahedron]", "Al": "6 Zn (2 at 2.63, 2 at 2.78 and 2 at 2.80 Å) and 6 Pd (2 at 2.67, 2 at 2.70 and 2 at 2.77 Å) [cuboctahedron]"}, "lowest_mixture_of_other_formulas": [{"formula": "PdZn3", "space_group": "I4/mmm", "share_of_atoms": 0.667, "formation_energy_eV_per_atom": -0.376, "structure_is_from": "the Materials Project"}, {"formula": "PdAl", "space_group": "P2_13", "share_of_atoms": 0.333, "formation_energy_eV_per_atom": -0.926, "structure_is_from": "the Materials Project"}], "energy_above_that_mixture_meV_per_atom": 58}, "notes_on_the_results": {"notes": ["DFT reaches this structure both by itself and after a learned potential has taken the relaxation's first steps. No distortion of lower symmetry was looked for, except any that an order of spins or orbitals brings, so the crystal may be unstable against one.", "No lower state came from starting with parallel spins."]}, "run_times": {"relaxation_and_ground_state": ["The learned potential PET-MAD, first guess at the structure, which DFT may not use (12 atoms): 13 s on 4 vCPUs (AMD EPYC).", "r²SCAN single point, 3 runs (12 atoms): from 14 s (48 k-points, spin-polarised) to 17 s (240 k-points, light settings) on 4 vCPUs (AMD EPYC), summing to 46 s.", "r²SCAN single point, 2 runs (12 atoms, 240 k-points, spin-polarised, light settings): 11 to 13 s each on 16 vCPUs (AMD EPYC).", "r²SCAN relaxation, 5 runs (12 atoms): from 11 s (96 k-points, 7 steps) to 31 s (480 k-points, 10 steps) on 16 vCPUs (AMD EPYC), summing to 91 s.", "r²SCAN single point with band energies (12 atoms, 288 k-points, bands at 399 k-points): 17 s on 16 vCPUs (AMD EPYC).", "Together these used 39 vCPU-minutes."]}}